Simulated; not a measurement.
{"formula": "FeRuAlSi", "space_group": "F-43m", "property": "relaxed structure and formation energy", "method": {"name": "r²SCAN", "program": "dft", "known_error": "On magnetic metals in our tests, it missed measured formation enthalpies by 0.08 eV per atom and volumes by 2% on average. Its competing phases and elements may have used any of our builds. Put on one zero, their energies agreed within 0.13 meV per atom in nine of ten, but about one magnetic run in fifty ended in another state."}, "notes": ["A learned potential took the relaxation's first steps, and DFT finished it. No distortion of lower symmetry was looked for, except any that an order of spins or orbitals brings, so the crystal may be unstable against one.", "The hull is built from a list of measured and predicted phases of these elements, in the same method. Most of those were relaxed by a learned potential and then loosely by DFT, which in a few left the potential's cell as it was.", "In our tests the cohesive energies of 22 transition metals missed by 0.4 eV per atom on average, and a compound carries its elements' errors in proportion.", "The states at the Fermi level are averaged over about 0.1 eV.", "Our list of phases has no other structure of this formula, so none was compared.", "r²SCAN puts the magnetic metals Cr, Fe and Co too low in energy beside many of their compounds, so one that has been made can seem unstable, most of all where that element is among its competing phases. In our tests, the formation energies of CoSb, Co₂P, Zr₂Co, HfCo₂, FeGe, FeSi and Cr₃Si lay about 0.1 to 0.2 eV per atom above measured ones, but those of Pt's alloys with Cr or Fe (CrPt₃, FePt, FePt₃ and Fe₃Pt) lay about as far below."], "caution": "Some of these results are doubtful; see the notes after them.", "structure": {"cell": {"a": 5.736}, "sites": [["Fe", "4a", 0, 0, 0], ["Ru", "4b", 0.5, 0.5, 0.5], ["Al", "4c", 0.25, 0.25, 0.25], ["Si", "4d", 0.75, 0.75, 0.75]], "relaxed_in": "r²SCAN", "before_relaxation": {"source": "a calculated one from the Alexandria database", "space_group": "F-43m", "cell": {"a": 5.782}, "sites": [["Fe", "4a", 0, 0, 0], ["Ru", "4b", 0.5, 0.5, 0.5], ["Al", "4c", 0.25, 0.25, 0.25], ["Si", "4d", 0.75, 0.75, 0.75]]}}, "values": {"formation_energy_eV_per_atom": -0.46, "energy_above_hull_meV_per_atom": 99, "cohesive_energy_eV_per_atom": 5.26, "band_gap_eV": 0.0, "states_at_fermi_level_per_eV_per_atom": 0.59, "unenhanced_sommerfeld_coefficient_mJ_per_K2_per_mol_of_atoms": 1.39, "density_g_per_cm3": 7.46, "volume_Å3_per_atom": 11.8, "magnetic_order": "antiferromagnetic", "kind_of_order_is_decided_in_this_method": false, "net_moment_μB_per_formula_unit": 0.0, "dimensions_of_bonding": 3, "is_polar": false, "nearest_neighbours_Å": {"Fe–Al": 2.48, "Fe–Si": 2.48, "Ru–Al": 2.48}, "neighbours": {"Fe": "4 Al at 2.48 Å, 4 Si at 2.48 Å and 6 Ru at 2.87 Å", "Ru": "4 Al at 2.48 Å, 4 Si at 2.48 Å and 6 Fe at 2.87 Å", "Al": "4 Fe at 2.48 Å, 4 Ru at 2.48 Å and 6 Si at 2.87 Å", "Si": "4 Fe at 2.48 Å, 4 Ru at 2.48 Å and 6 Al at 2.87 Å"}, "lowest_mixture_of_other_formulas": [{"formula": "Ru3Al2Si3", "space_group": "P-1", "share_of_atoms": 0.4, "formation_energy_eV_per_atom": -0.704, "structure_is_by_analogy": true}, {"formula": "Fe3Si", "space_group": "Pm-3n", "share_of_atoms": 0.333, "formation_energy_eV_per_atom": -0.217, "structure_is_from": "our own calculations"}, {"formula": "RuAl2", "space_group": "Fddd", "share_of_atoms": 0.2, "formation_energy_eV_per_atom": -0.769, "structure_is_from": "the Materials Project"}, {"formula": "Ru2AlSi", "space_group": "P4/mmm", "share_of_atoms": 0.067, "formation_energy_eV_per_atom": -0.764, "structure_is_from": "OQMD"}], "energy_above_that_mixture_meV_per_atom": 99}, "notes_on_the_results": {"notes": ["The formation energy is relative to ferromagnetic bcc Fe, hcp Ru, fcc Al and diamond Si.", "The Fe₃Si in the mixture lies 15 meV per atom below a measured form, which is in space group Fm-3m (COD 9015475).", "The magnetic order is undecided, since the lowest states are too close to rank with confidence. DFT often gives a metal weak moments that the real one lacks, so this one's may not be real."]}, "run_times": {"relaxation_and_ground_state": ["The learned potential PET-OMat, first guess at the structure, which DFT may not use (4 atoms): 11 s on 4 vCPUs (AMD EPYC).", "r²SCAN single point, 8 runs: from 7 s (4 atoms, 1,024 k-points, light settings) to 51 s (8 atoms, 864 k-points, spin-polarised) on 4 vCPUs (Intel Xeon), summing to 2.8 min.", "r²SCAN relaxation, 4 runs (4 atoms): from 7 s (9×9×9 k-mesh, spin-polarised, 7 steps) to 24 s (16×16×16 k-mesh, 5 steps) on 4 vCPUs, summing to 49 s.", "r²SCAN relaxation, 4 runs (spin-polarised): from 6 s (4 atoms, 16×16×16 k-mesh, 2 steps) to 13 s (8 atoms, 392 k-points, 7 steps) on 16 vCPUs (AMD EPYC), summing to 33 s.", "r²SCAN single point with band energies (8 atoms, 864 k-points, bands at 213 k-points, spin-polarised): 18 s on 16 vCPUs (AMD EPYC).", "Together these used 29 vCPU-minutes."]}}